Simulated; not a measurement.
{"formula": "Tb3Cu3Sb4", "space_group": "I-43d", "property": "band gap", "method": {"name": "HSE06, without phonons or spin–orbit coupling", "program": "our DFT code", "known_error": "We have no test on a narrow gap among heavy atoms with 4f electrons in the core, and in our tests on 56 compounds of Tl, Pb or Bi, HSE06 without spin–orbit coupling missed the measured gap by 0.5 eV on average, and was usually too wide."}, "notes": ["HSE06's band edges were sought on its k-mesh, at points where the ground state's bands lie at or near their edges, and where its own levels pointed to a narrower gap. So a place that symmetry doesn't fix is usually taken from those bands, and is only rough.", "Real 4f levels can lie within the gap, and absorb light below it.", "Coordinates of k are in the reciprocal axes of the conventional cell.", "The remaining notes are on the crystal's structure and ground state.", "Tb is calculated as trivalent, with its 4f electrons held in the core, so their moment and levels are left out. Its PAW file is pslibrary's, regenerated with an added f projector that was set by agreement with VASP.", "The ground state's values with spin–orbit coupling are our DFT code's without it, plus the changes that VASP finds in r²SCAN, since our DFT code can't add it with our PAW files that hold 4f electrons in the core."], "caution": "Some of these results are doubtful; see the notes after them.", "structure": {"cell": {"a": 9.564}, "sites": [["Tb", "12a", 0.375, 0, 0.25], ["Cu", "12b", 0.875, 0, 0.25], ["Sb", "16c", 0.0787, 0.0787, 0.0787]], "relaxed_in": "r²SCAN", "starting_structure": "a calculated one from the Materials Project"}, "values": {"band_gap_eV": 0.58, "gap_type": "indirect", "valence_top_at": "near k = (0.24, 0.05, 0)", "conduction_bottom_at": "Γ", "least_direct_gap_eV": 0.65, "least_direct_gap_at": "Γ", "band_gap_with_spin_orbit_eV": null}, "ground_state": {"method": "r²SCAN", "program": "our DFT code", "energy_above_hull_meV_per_atom": 0, "band_gap_eV": 0.41, "band_gap_with_spin_orbit_eV": 0.31, "magnetic_order_without_4f_moments": "none"}, "notes_on_the_results": {"notes": ["At their nearest, the two edges' k-points lie 0.16 Å⁻¹ apart.", "The gap with spin–orbit coupling isn't calculated, since our PAW files with 4f electrons in the core are only scalar-relativistic. The change that VASP finds in the ground state's gap can't stand in for it, since that gap is closed or may be inverted.", "Spin–orbit coupling, which is left out, may narrow this gap, or close or invert one so narrow.", "The remaining notes are on the crystal's structure and ground state.", "The ground state's band edges weren't searched for again with spin–orbit coupling, so its gap with that may be too wide."]}, "run_times": {"this_property": ["Our DFT code, HSE06 single point with band energies (20 atoms, 32 k-points, bands at 1 k-point): 3.0 min on 16 vCPUs (AMD EPYC)."]}}